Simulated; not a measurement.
{"formula": "Rb2BrF", "space_group": "P4/nmm", "property": "electric field gradients and quadrupole couplings", "method": {"name": "r²SCAN+rVV10", "program": "dft", "known_error": "In our tests on 74 crystals, 83 quadrupole couplings of various elements lay typically 10% from the measured ones, and within 25% four times in five, though small ones can be far off."}, "notes": ["The gradients are for atoms at rest. Vzz is the tensor's principal value of largest size. A coupling is the size of eQVzz/h, for the isotope's tabulated quadrupole moment Q (Stone, IAEA, INDC(NDS)-0833, 2021). A site's number counts its element's sites in the structure's order.", "The remaining notes are on the crystal's structure and ground state.", "The gap of a halide in r²SCAN+rVV10 is typically 25 to 35% too narrow, by our tests."], "structure": {"origin_choice": 2, "cell": {"a": 5.043, "c": 9.942}, "sites": [["Rb", "2a", 0.75, 0.25, 0], ["Rb", "2c", 0.25, 0.25, 0.3504], ["Br", "2c", 0.25, 0.25, 0.698], ["F", "2c", 0.25, 0.25, 0.092]], "relaxed_in": "r²SCAN+rVV10", "starting_structure": "a calculated one from the Alexandria database"}, "values": {"sites": {"Rb1": {"Vzz_1e21_V_per_m2": 5.91, "asymmetry": 0.0, "isotope": "87Rb", "quadrupole_coupling_size_MHz": 19.1, "highest_NQR_line_MHz": 9.54}, "Rb2": {"Vzz_1e21_V_per_m2": -6.89, "asymmetry": 0.0, "isotope": "87Rb", "quadrupole_coupling_size_MHz": 22.3, "highest_NQR_line_MHz": 11.1}, "Br": {"Vzz_1e21_V_per_m2": -1.16, "asymmetry": 0.0, "Vzz_axis": "along c (towards a neighbouring Rb)", "isotope": "79Br", "quadrupole_coupling_size_MHz": 8.67, "highest_NQR_line_MHz": 4.33}, "F": {"Vzz_1e21_V_per_m2": -0.2, "asymmetry": 0.0}}}, "ground_state": {"method": "r²SCAN+rVV10", "program": "dft", "energy_above_hull_meV_per_atom": 30, "magnetic_order": "none"}, "notes_on_the_results": {"notes": ["By Löwdin's projections, Br's p orbital along the axis of Vzz holds 1.92 electrons, and the two across it 1.92 each on average. These counts move charge from anions to cations, so they compare only between sites with like neighbours, and to about 0.03 electron. In our tests an imbalance of under 0.2 electron followed the gradient poorly."]}, "run_times": {"this_property": ["r²SCAN+rVV10 single point with electric field gradients (8 atoms, 144 k-points): 16 s on 4 vCPUs (Intel Xeon).", "r²SCAN+rVV10 single point (8 atoms, 144 k-points): 24 s on 4 vCPUs (Intel Xeon).", "Together these used 2.7 vCPU-minutes."]}}